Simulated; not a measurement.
{"formula": "Tl2SnTeS5", "space_group": "Cmc2_1", "property": "Bader charges", "method": {"name": "r²SCAN+rVV10, with Bader's analysis of the density", "program": "our DFT code", "known_error": "In our tests on over 100 crystals, our DFT code's and VASP's mean charges of an element differed by 0.01 e in the median, and by about 0.3 e at most, in perchlorates, where our DFT code's match a calculation with all the electrons."}, "notes": ["Sites are numbered by element in the order of the structure's list, and are given only where an element's atoms differ by 0.05 e or more.", "A Bader charge is not an oxidation state: in a salt it's usually smaller, and in an alloy it also counts how the atoms share the space.", "Our own script averages the atoms' charges, and gives any maximum of the density on a bond between two like atoms of a non-metal or metalloid to those atoms.", "The values leave out spin–orbit coupling.", "The remaining notes are on the crystal's structure and ground state.", "The ground state's two gaps alone don't show whether spin–orbit coupling has inverted the bands."], "caution": "The crystal's structure or ground state is in some doubt; see the notes after the results.", "values": {"mean_charges_e": {"Tl": 0.64, "Sn": 1.54, "Te": 1.2, "S": -0.81}, "charges_of_unlike_sites_e": {"S1": -0.85, "S2": -0.72, "S3": -0.83, "S4": -0.76, "S5": -0.88}, "mean_basin_volumes_Å3": {"Tl": 28.1, "Sn": 18.1, "Te": 21.3, "S": 28.6}}, "structure": {"cell": {"a": 3.893, "b": 18.37, "c": 13.35}, "sites": [["Tl", "4a", 0, 0.111, 0], ["Tl", "4a", 0, 0.1369, 0.3697], ["Sn", "4a", 0, 0.4437, 0.2573], ["Te", "4a", 0, 0.2211, 0.6547], ["S", "4a", 0, 0.0376, 0.6457], ["S", "4a", 0, 0.2862, 0.0269], ["S", "4a", 0, 0.3173, 0.3095], ["S", "4a", 0, 0.3458, 0.6835], ["S", "4a", 0, 0.487, 0.904]], "relaxed_in": "r²SCAN+rVV10", "starting_structure": "a calculated one from the Alexandria database"}, "ground_state": {"method": "r²SCAN+rVV10", "program": "our DFT code", "energy_above_hull_meV_per_atom": 41, "magnetic_order": "none"}, "notes_on_the_results": {"notes": ["The remaining notes are on the crystal's structure and ground state.", "In r²SCAN+rVV10, a gap as narrow as this crystal's is often half the real one, or less."]}, "run_times": {"this_property": ["Our DFT code, r²SCAN+rVV10 single point with Bader charges (18 atoms, 80 k-points): 47 s on 16 vCPUs (Intel Xeon)."]}}